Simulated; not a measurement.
{"material": "amorphous SiO₂/largely crystalline HfO₂ with an oxide layer of 75% Sn and 25% Ga", "family": "dipole layers between amorphous silica and largely crystalline hafnia", "design": {"dopant": "Sn", "codopant": "Ga", "share": 25}, "added_cations_1e14_per_cm2": {"Ga": 1.81, "Sn": 5.44}, "method": "Learned potentials made this structure. NEP89 quenched the two films, and PET-MAD relaxed them, and then, with every mass set to 25 u, melted the middle of the stack at 5000 K, held it at 3200 K for 4.5 ps, cooled it to 1400 K in 9 ps and then to 100 K, and relaxed it. r²SCAN at 500 eV (PAW, Γ point, dipole correction) then relaxed it for up to 12 steps, towards 0.12 eV/Å. Atoms tagged 0 stayed where the potentials put them, and those tagged 2 moved as one body. The undoped stacks' and crystalline oxides' values were calculated beforehand in the DFT code, with the same PAW files. A threshold shift is the vacuum step of a blank, which is the same stack with a layer of HfO₂, less this stack's.", "check_against_measurements": "This method missed its check: for six elements, differences between mean shifts were 0.32 V off, where 0.25 was allowed and predicting no change gives 0.44. That supports a large change's direction, and not its size. The other quantities are unchecked. No measured shift was compared for Ga. No measured shift was compared for Sn.", "limits": "There is no silicon channel, gate metal or fixed charge, and the layer was put at the interface by hand. The potentials have no explicit long-range electrostatics. PET-MAD's energies favour large dipoles more than r²SCAN's do, so it probably exaggerates differences between layers. The slab's free faces can set its gap. The melt's height is fixed by an assumed volume for each oxide, which the added thickness mostly repeats.", "note": "This is one small glass. Its step scatters from glass to glass by 0.6 to 1.2 V, depending on the layer, so only the mean of many is a prediction. A state's shares are as the DFT code divides it among the atoms, and another division would give other shares.", "zero_of_the_shifts": "The blank only adds HfO₂ to HfO₂, which should shift nothing, yet its vacuum step lies 0.26 ± 0.05 V from that of the stack with no layer, for an unknown cause. So the zero of these shifts is unsure by about that much, and those from the blank were mostly more negative than the measured ones.", "threshold_shift_of_all_cells_V": {"mean": 0.114, "standard_error": 0.069, "cells": 120, "mean_from_the_stack_with_no_layer": 0.375}, "r2SCAN": {"vacuum_step_hafnia_less_silica_eV": -1.33, "slab_gap_eV": 2.851, "highest_filled_state_shares": {"O": 0.95, "Si": 0.0, "Hf": 0.05, "Ga": 0.0, "Sn": 0.0}, "lowest_empty_state_shares": {"O": 0.58, "Si": 0.04, "Hf": 0.02, "Ga": 0.01, "Sn": 0.35}, "threshold_shift_V": -0.287, "largest_force_left_eV_per_angstrom": 0.087, "dopants": {"Ga": {"effective_coordination_number": 3.8, "oxygen_bond_angstrom": 1.864, "share_of_its_oxygens_on_Si": 0.0, "share_of_its_oxygens_on_Hf": 0.88}, "Sn": {"effective_coordination_number": 4.76, "oxygen_bond_angstrom": 2.013, "share_of_its_oxygens_on_Si": 0.45, "share_of_its_oxygens_on_Hf": 0.36}}, "Si_O_Si_bridges": 41, "oxygens_on_one_Si": 14, "O_O_bonds": 0}, "structure_from_the_learned_potentials": {"cell_angstrom": [10.5, 10.5, 29.0], "elements": "O O O O Si O Si O O O O O Si O O Si Si Si O Si Si O O O Si O Si O O Si O O O Si O O O O O Si Si O O Si O O O O O Si Si O O O O O O Si Si O Si O O O Si Si O O Si O O Si O O Hf Hf O O O O O O O O O Hf Hf O Hf O Hf Hf Hf Hf O O Hf O Hf O O O O O O O O Hf Hf O Hf Hf Hf O O O Hf O O O O O O Hf O Hf O O O O O O Hf Hf O O O Hf O O O O Hf Hf O O O O O Ga O O O Sn O Sn Sn Ga O O O Sn O O Sn Sn O", "tags": "10110000110111101011100100001110110111110001000101110100000011100101001011211212112221121211122221221211121222221122222121121111121221211112221211111111111111111111111", "positions_angstrom": [[3.07, 7.872, 10.165], [8.443, 6.073, 7.689], [8.195, 5.464, 12.79], [6.519, 0.604, 11.851], [9.724, 2.888, 8.17], [2.887, 0.908, 7.875], [4.263, 3.494, 6.842], [10.034, 6.24, 5.679], [0.828, 9.121, 9.99], [0.122, 9.656, 15.249], [4.219, 4.968, 6.176], [9.985, 6.514, 10.02], [3.417, 1.877, 9.14], [4.231, 5.508, 10.496], [1.192, 7.05, 11.732], [7.697, 0.242, 5.7], [1.54, 3.035, 11.486], [8.454, 5.959, 6.056], [4.662, 9.473, 11.279], [0.788, 5.846, 10.721], [4.825, 5.555, 11.997], [3.634, 6.554, 8.037], [2.22, 6.694, 5.873], [2.318, 2.394, 10.201], [1.938, 1.7, 6.788], [7.77, 4.581, 5.465], [6.352, 8.117, 5.959], [4.83, 7.526, 5.815], [7.741, 5.57, 10.19], [5.584, 0.095, 10.611], [9.271, 0.093, 11.235], [3.028, 2.708, 6.086], [8.905, 8.812, 8.844], [9.0, 5.613, 9.122], [8.655, 2.882, 6.983], [9.35, 1.95, 9.436], [4.484, 8.876, 13.817], [3.826, 6.075, 13.145], [0.631, 4.402, 11.387], [9.476, 1.662, 11.038], [7.491, 9.409, 8.343], [9.236, 10.458, 5.256], [0.541, 7.594, 7.774], [1.826, 8.395, 11.059], [6.641, 9.567, 5.227], [3.904, 3.24, 8.435], [10.012, 4.357, 8.805], [6.64, 9.856, 9.629], [6.643, 8.289, 7.542], [3.262, 6.392, 9.561], [7.603, 6.462, 11.58], [7.998, 10.366, 19.168], [7.672, 0.173, 7.334], [8.217, 10.032, 14.148], [0.144, 10.117, 7.541], [0.609, 8.67, 5.372], [5.844, 3.1, 6.671], [0.024, 8.908, 8.622], [0.727, 7.261, 6.173], [7.322, 1.73, 5.148], [9.083, 9.071, 15.143], [2.546, 3.297, 12.693], [1.862, 5.613, 9.551], [1.306, 0.767, 5.616], [0.179, 10.134, 5.911], [3.825, 9.766, 12.646], [0.671, 2.4, 7.589], [8.228, 7.93, 11.639], [3.73, 6.478, 6.44], [7.495, 7.1, 5.413], [4.703, 1.191, 9.84], [7.357, 3.101, 6.054], [7.333, 4.998, 19.652], [8.498, 9.11, 16.641], [7.394, 7.084, 23.424], [1.053, 3.569, 19.669], [10.486, 0.027, 18.18], [8.541, 1.835, 23.852], [2.237, 5.155, 19.837], [8.868, 3.586, 22.039], [4.853, 4.112, 17.909], [10.368, 8.844, 20.187], [3.291, 5.331, 23.85], [0.894, 3.582, 21.846], [0.854, 8.834, 23.805], [1.38, 10.474, 19.72], [9.014, 1.643, 18.512], [8.543, 8.833, 23.852], [5.828, 3.597, 19.645], [6.142, 3.587, 21.84], [3.814, 8.43, 18.413], [1.043, 0.492, 16.291], [1.198, 6.938, 19.722], [7.394, 3.585, 23.426], [3.297, 8.838, 23.849], [6.101, 8.836, 23.793], [4.733, 8.837, 22.319], [10.022, 1.892, 20.177], [9.985, 8.835, 22.33], [3.296, 1.835, 23.848], [5.142, 6.988, 18.187], [3.613, 3.585, 22.031], [8.995, 7.578, 14.549], [2.046, 1.836, 19.633], [2.427, 10.149, 17.709], [3.617, 7.085, 22.039], [9.792, 3.694, 18.261], [4.733, 1.837, 22.319], [7.396, 0.083, 23.425], [0.852, 1.836, 23.807], [9.984, 1.836, 22.331], [2.146, 3.583, 23.429], [6.069, 0.244, 19.575], [1.788, 3.98, 17.618], [8.866, 7.088, 22.034], [6.096, 5.336, 23.796], [2.146, 7.085, 23.43], [6.143, 7.083, 21.838], [0.895, 7.088, 21.845], [4.893, 5.308, 20.291], [3.616, 0.088, 22.032], [2.913, 0.526, 15.312], [7.096, 2.203, 18.778], [2.151, 0.084, 23.431], [2.438, 8.728, 19.94], [6.179, 6.816, 19.788], [2.508, 6.916, 18.118], [7.587, 5.291, 16.905], [4.964, 1.816, 20.206], [0.849, 5.339, 23.797], [1.438, 2.364, 15.235], [8.539, 5.338, 23.849], [4.73, 5.334, 22.321], [3.28, 2.246, 14.178], [6.1, 1.838, 23.792], [5.226, 8.839, 20.085], [5.443, 4.05, 12.271], [8.877, 5.562, 18.515], [7.445, 3.838, 14.809], [8.869, 0.085, 22.04], [0.895, 0.084, 21.85], [6.144, 0.084, 21.839], [9.19, 8.816, 18.468], [9.98, 5.338, 22.325], [7.936, 7.413, 19.094], [3.907, 0.842, 12.945], [2.285, 9.355, 12.263], [6.18, 6.199, 14.899], [10.092, 5.195, 15.507], [4.008, 10.229, 16.419], [6.042, 6.634, 11.908], [9.893, 1.81, 16.615], [8.381, 2.617, 11.76], [8.267, 5.817, 14.979], [4.818, 2.97, 15.132], [4.354, 7.132, 14.77], [5.689, 4.51, 16.048], [3.217, 5.221, 17.775], [5.119, 10.28, 17.869], [10.291, 7.053, 18.168], [10.182, 5.393, 20.19], [0.31, 3.611, 16.308], [0.395, 1.933, 11.755], [3.967, 8.406, 16.298], [7.235, 3.636, 12.865], [7.897, 9.74, 12.26], [3.856, 5.548, 15.985]]}, "structure_after_r2SCAN": {"cell_angstrom": [10.5, 10.5, 29.0], "elements": "O O O O Si O Si O O O O O Si O O Si Si Si O Si Si O O O Si O Si O O Si O O O Si O O O O O Si Si O O Si O O O O O Si Si O O O O O O Si Si O Si O O O Si Si O O Si O O Si O O Hf Hf O O O O O O O O O Hf Hf O Hf O Hf Hf Hf Hf O O Hf O Hf O O O O O O O O Hf Hf O Hf Hf Hf O O O Hf O O O O O O Hf O Hf O O O O O O Hf Hf O O O Hf O O O O Hf Hf O O O O O Ga O O O Sn O Sn Sn Ga O O O Sn O O Sn Sn O", "tags": "10110000110111101011100100001110110111110001000101110100000011100101001011211212112221121211122221221211121222221122222121121111121221211112221211111111111111111111111", "positions_angstrom": [[3.114, 7.822, 10.19], [8.443, 6.073, 7.689], [7.952, 5.167, 12.723], [6.538, 0.725, 11.84], [9.724, 2.888, 8.17], [2.887, 0.908, 7.875], [4.263, 3.494, 6.842], [10.034, 6.24, 5.679], [0.845, 9.098, 9.987], [-0.182, 9.223, 15.207], [4.219, 4.968, 6.176], [9.881, 6.431, 10.124], [3.397, 1.877, 9.141], [4.082, 5.343, 10.424], [1.175, 7.031, 11.726], [7.697, 0.242, 5.7], [1.507, 2.924, 11.521], [8.454, 5.959, 6.056], [4.89, 9.361, 11.411], [0.743, 5.805, 10.746], [4.67, 5.327, 11.924], [3.634, 6.554, 8.037], [2.22, 6.694, 5.873], [2.325, 2.407, 10.21], [1.938, 1.7, 6.788], [7.77, 4.581, 5.465], [6.352, 8.117, 5.959], [4.83, 7.526, 5.815], [7.632, 5.469, 10.126], [5.585, 0.103, 10.646], [9.169, 0.0, 11.249], [3.028, 2.708, 6.086], [8.904, 8.809, 8.852], [8.942, 5.571, 9.136], [8.655, 2.882, 6.983], [9.351, 1.849, 9.355], [4.428, 8.533, 13.856], [3.635, 5.799, 13.062], [0.728, 4.36, 11.436], [9.434, 1.554, 10.953], [7.491, 9.409, 8.343], [9.236, 10.458, 5.256], [0.541, 7.594, 7.774], [1.842, 8.349, 11.043], [6.641, 9.567, 5.227], [3.904, 3.24, 8.435], [10.012, 4.357, 8.805], [6.658, 9.892, 9.647], [6.643, 8.289, 7.542], [3.2, 6.347, 9.535], [7.438, 6.263, 11.573], [7.613, 9.855, 19.146], [7.672, 0.173, 7.334], [7.948, 9.645, 14.106], [0.144, 10.117, 7.541], [0.609, 8.67, 5.372], [5.844, 3.1, 6.671], [0.024, 8.908, 8.622], [0.727, 7.261, 6.173], [7.322, 1.73, 5.148], [8.78, 8.647, 15.108], [2.422, 2.962, 12.821], [1.744, 5.684, 9.494], [1.306, 0.767, 5.616], [0.179, 10.134, 5.911], [3.91, 9.55, 12.722], [0.671, 2.4, 7.589], [8.027, 7.758, 11.641], [3.73, 6.478, 6.44], [7.495, 7.1, 5.413], [4.611, 1.108, 9.888], [7.357, 3.101, 6.054], [6.903, 4.496, 19.61], [8.155, 8.702, 16.592], [6.96, 6.555, 23.41], [0.68, 3.105, 19.682], [10.118, -0.5, 18.144], [8.107, 1.306, 23.838], [1.758, 4.697, 20.03], [8.434, 3.057, 22.025], [4.536, 3.676, 17.859], [9.922, 8.335, 20.172], [2.857, 4.802, 23.836], [0.46, 3.053, 21.832], [0.42, 8.305, 23.791], [0.94, 9.99, 19.728], [8.635, 1.119, 18.472], [8.109, 8.304, 23.838], [5.417, 3.081, 19.623], [5.708, 3.058, 21.826], [3.394, 7.95, 18.394], [0.726, 0.029, 16.287], [0.79, 6.429, 19.728], [6.96, 3.055, 23.412], [2.863, 8.309, 23.835], [5.667, 8.307, 23.78], [4.299, 8.308, 22.305], [9.615, 1.348, 20.147], [9.551, 8.306, 22.316], [2.862, 1.306, 23.834], [4.714, 6.47, 18.152], [3.179, 3.055, 22.017], [8.726, 7.141, 14.557], [1.635, 1.341, 19.607], [2.09, 9.67, 17.681], [3.183, 6.556, 22.025], [9.457, 3.206, 18.237], [4.299, 1.307, 22.305], [6.962, -0.446, 23.412], [0.418, 1.307, 23.793], [9.55, 1.306, 22.317], [1.712, 3.054, 23.415], [5.687, -0.261, 19.56], [1.459, 3.621, 17.657], [8.432, 6.559, 22.02], [5.662, 4.806, 23.782], [1.712, 6.555, 23.416], [5.709, 6.554, 21.824], [0.461, 6.558, 21.831], [4.473, 4.782, 20.268], [3.182, -0.442, 22.018], [2.591, 0.025, 15.245], [6.722, 1.694, 18.78], [1.717, -0.445, 23.417], [1.999, 8.234, 19.904], [5.749, 6.302, 19.764], [2.132, 6.382, 18.137], [7.322, 4.746, 16.821], [4.565, 1.293, 20.185], [0.415, 4.81, 23.784], [1.198, 1.934, 15.345], [8.105, 4.808, 23.835], [4.296, 4.805, 22.307], [3.056, 1.847, 14.3], [5.666, 1.308, 23.779], [4.794, 8.324, 20.054], [5.254, 3.803, 12.122], [8.478, 5.058, 18.532], [7.149, 3.421, 14.621], [8.435, -0.445, 22.026], [0.461, -0.446, 21.836], [5.71, -0.445, 21.825], [8.785, 8.302, 18.431], [9.546, 4.809, 22.311], [7.49, 6.903, 19.004], [4.033, 0.591, 13.133], [2.373, 9.312, 12.21], [5.948, 5.822, 14.912], [9.816, 4.636, 15.338], [3.674, 9.748, 16.389], [5.871, 6.415, 11.884], [9.582, 1.332, 16.603], [8.43, 2.647, 11.587], [8.02, 5.352, 14.876], [4.577, 2.526, 15.267], [4.152, 6.752, 14.731], [5.449, 4.113, 16.027], [2.948, 4.802, 17.617], [4.773, 9.772, 17.845], [9.889, 6.538, 18.147], [9.724, 4.88, 20.184], [-0.008, 3.154, 16.344], [0.357, 1.807, 11.654], [3.568, 7.922, 16.257], [7.011, 3.247, 12.678], [7.756, 9.606, 12.189], [3.598, 5.117, 15.866]]}, "run_times": ["melt and quench of 2 cells with the learned potential PET-MAD, 64 runs (167 atoms): 2,105 to 6,058 s each on 4 vCPUs (AMD EPYC, Intel Xeon).", "r²SCAN relaxation, 128 runs (167 atoms): 113 to 1,350 s each on 16 vCPUs (AMD EPYC, Intel Xeon).", "HSE06 single point, 4 runs (167 atoms): 551 to 1,048 s each on 16 vCPUs (Intel Xeon)."]}